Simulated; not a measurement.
{"formula": "FeAs4", "space_group": "C222_1", "property": "electric field gradients and quadrupole couplings", "method": {"name": "r²SCAN", "program": "dft", "known_error": "In our tests on 74 crystals, 83 quadrupole couplings of various elements lay typically 10% from the measured ones, and within 25% four times in five, though small ones can be far off."}, "notes": ["The gradients are for atoms at rest. Vzz is the tensor's principal value of largest size. A coupling is the size of eQVzz/h, for the isotope's tabulated quadrupole moment Q (Stone, IAEA, INDC(NDS)-0833, 2021). A site's number counts its element's sites in the structure's order.", "The remaining notes are on the crystal's structure and ground state.", "r²SCAN puts the magnetic metals Cr, Fe and Co too low in energy beside many of their compounds, so one that has been made can seem unstable, most of all where that element is among its competing phases."], "caution": "The crystal's structure or ground state is in some doubt; see the notes after the results.", "structure": {"cell": {"a": 5.389, "b": 10.97, "c": 5.931}, "sites": [["Fe", "4b", 0, 0.1787, 0.25], ["As", "8c", 0.1815, 0.1881, 0.6242], ["As", "8c", 0.2189, 0.4772, 0.7022]], "relaxed_in": "r²SCAN", "starting_structure": "a calculated one from the Alexandria database"}, "values": {"sites": {"Fe": {"Vzz_1e21_V_per_m2": -3.02, "asymmetry": 0.22}, "As1": {"Vzz_1e21_V_per_m2": -22.6, "asymmetry": 0.73, "Vzz_axis": "at 25° to its shortest bond (to Fe)", "isotope": "75As", "quadrupole_coupling_size_MHz": 170, "highest_NQR_line_MHz": 92.3}, "As2": {"Vzz_1e21_V_per_m2": -14.4, "asymmetry": 0.38, "Vzz_axis": "towards a neighbouring Fe", "isotope": "75As", "quadrupole_coupling_size_MHz": 108, "highest_NQR_line_MHz": 55.5}}}, "ground_state": {"method": "r²SCAN", "program": "dft", "energy_above_hull_meV_per_atom": 30, "magnetic_order": "none"}, "notes_on_the_results": {"notes": ["By Löwdin's projections, As1's p orbital along the axis of Vzz holds 1.34 electrons, and the two across it 1.02 each on average; As2's p orbital along the axis of Vzz holds 1.22 electrons, and the two across it 1.04 each on average. These counts move charge from anions to cations, so they compare only between sites with like neighbours, and to about 0.03 electron. In our tests such counts followed large changes of a gradient, but not always those of about 10%.", "The remaining notes are on the crystal's structure and ground state.", "Another structure of this formula, one built by analogy with a form of FeP₄, in space group C2/c, lies 13 meV per atom below the crystal.", "At its size, the gap in r²SCAN is typically 20 to 40% too narrow, by our tests, and can be under half the real one."]}, "run_times": {"this_property": ["r²SCAN single point with electric field gradients (10 atoms, 240 k-points): 30 s on 4 vCPUs (AMD EPYC).", "r²SCAN single point (10 atoms, 240 k-points): 37 s on 4 vCPUs (AMD EPYC).", "Together these used 4.5 vCPU-minutes."]}}